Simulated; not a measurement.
{"formula": "Pb5S2I6", "space_group": "C2/m", "property": "relaxed structure and ground state", "method": {"name": "r²SCAN+D4", "program": "dft", "in_general": "The crystal is relaxed with density functional theory in a plane-wave PAW code, using r²SCAN+D4, with spin. That is r²SCAN, a meta-GGA functional, with the D4 correction for dispersion forces. DFT starts from a learned potential's guess (PET-MAD or PET-OMat) where that lies near the starting structure, and from the starting structure too where the guess goes far. A few collinear magnetic orders are tried wherever a moment survives, and the relaxation keeps the starting symmetry unless such an order lowers it. All this is at 0 K, for perfectly ordered crystals, without zero-point energy, spin–orbit coupling or a Hubbard U. D4 adds an attraction between pairs of atoms, whose strength goes by their elements, their numbers of neighbours and their estimated charges, and a term for triples. For many elements the pairs' strength can change abruptly with the number of neighbours, which put steps of up to 40 meV per atom in the energies of their measured crystals as we scaled the cells. Such steps turned up with Be, Na, Mg, K, Ca, Cr, Mn, Fe, Co, Ni, Rb, Sr, Tc, Ru, Pd, In, Sn, Cs, Ba, Eu, Re, Os, Tl and Pb, though seldom with some of them. Smaller ones, of up to about 7 meV per atom, also turned up with some of the other elements, most often Mo and W.", "caveats": ["Spin–orbit coupling, which is left out, may narrow this gap. In our tests on 186 insulators with lead, pooled over methods from PBE and r²SCAN to hybrids and G₀W₀, it took 0.3 eV off the gap in the median, and up to 1.4."]}, "notes": ["The dispersion term of r²SCAN+D4 can change abruptly with an atom's number of neighbours. As we scaled measured crystals' cells, this put steps of up to 13 meV per atom in the energies of some with Pb. We didn't check this crystal or its elements' references for such a step. One could make its cell and energy wrong."], "values": {"volume_Å3_per_atom": 36.56, "density_g_per_cm3": 6.5, "formation_energy_eV_per_atom": -0.733, "band_gap_eV": 2.14, "least_direct_gap_eV": 2.14, "magnetic_order": "none"}, "structure": {"cell": {"a": 14.572, "b": 4.466, "c": 14.758, "beta": 98.23}, "sites": [["Pb", "2a", 0, 0, 0], ["Pb", "4i", 0.1288, 0, 0.4632], ["Pb", "4i", 0.2155, 0, 0.7591], ["S", "4i", 0.2804, 0, 0.5951], ["I", "4i", 0.1222, 0, 0.202], ["I", "4i", 0.3658, 0, 0.0656], ["I", "4i", 0.4263, 0, 0.3558]], "relaxed_in": "r²SCAN+D4", "starting_structure": "a measured one from the Crystallography Open Database", "before_relaxation": {"space_group": "C2/m", "cell": {"a": 14.338, "b": 4.437, "c": 14.552, "beta": 98.04}, "sites": [["Pb", "2a", 0, 0, 0], ["Pb", "4i", 0.1266, 0, 0.4633], ["Pb", "4i", 0.2164, 0, 0.7606], ["S", "4i", 0.2803, 0, 0.5943], ["I", "4i", 0.1185, 0, 0.2043], ["I", "4i", 0.3637, 0, 0.064], ["I", "4i", 0.4266, 0, 0.3565]]}}, "measured": ["Measured at an unlisted temperature: a = 14.338 Å, b = 4.437 Å, c = 14.552 Å and β = 98.04° (Zeitschrift für Naturforschung B 25, 223, 1970; COD 7222854). The relaxed volume is 3.7% larger. In the measured cell, the relaxed fractional coordinates put every atom within 0.07 Å of its measured place."], "notes_on_the_results": {"notes": ["Relaxed Pb₅S₂I₆: space group C2/m, 13 atoms in the primitive cell, 36.56 Å³ per atom, 6.50 g/cm³", "Neighbours: Pb1 has 6 I (4 at 3.21 and 2 at 3.25 Å) [PbI₆ octahedron]. Pb2 has 3 S (1 at 2.73 and 2 at 2.79 Å) and 5 I (2 at 3.66, 1 at 3.84 and 2 at 3.86 Å). Pb3 has 1 S at 2.72 Å and 6 I (2 at 3.24, 2 at 3.34 and 2 at 3.74 Å). S has 4 Pb (1 at 2.72, 1 at 2.73 and 2 at 2.79 Å). I1 has 4 Pb (2 at 3.24, 1 at 3.25 and 1 at 3.84 Å). I2 has 4 Pb (2 at 3.21 and 2 at 3.74 Å, the nearest two 88° apart). I3 has 6 Pb (2 at 3.34, 2 at 3.66 and 2 at 3.86 Å).", "The strongest bonds, judged by their lengths, form layers, and the shortest contact between those is Pb–I at 3.74 Å.", "Formation energy: −0.733 eV per atom, from fcc Pb (space group Fm-3m), orthorhombic S₈ (space group Fddd) and solid I₂ (space group Cmce).", "Magnetism: no moments survive from a start with parallel spins.", "Band gap (r²SCAN+D4): 2.14 eV, direct, at the zone-boundary point k = (1, 0, 0). Spin–orbit coupling, which is left out, may narrow this gap. In our tests on 186 insulators with lead, pooled over methods from PBE and r²SCAN to hybrids and G₀W₀, it took 0.3 eV off the gap in the median, and up to 1.4. Here k is in the reciprocal axes of the conventional cell."]}, "run_times": {"this_calculation": ["r²SCAN+D4 single point (13 atoms, 25 k-points, spin-polarised): 34 s on 4 vCPUs (Intel Xeon).", "r²SCAN+D4 relaxation, 2 runs (13 atoms): 9 s (80 k-points, 3 steps) and 19 s (25 k-points, 10 steps) on 16 vCPUs (AMD EPYC).", "r²SCAN+D4 single point with band energies (13 atoms, 25 k-points, bands at 63 k-points): 8 s on 16 vCPUs (AMD EPYC).", "r²SCAN+D4 single point with band energies (13 atoms, 25 k-points, bands at 10 k-points): 15 s on 4 vCPUs (Intel Xeon).", "Together these used 13 vCPU-minutes."]}}